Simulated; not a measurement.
{"series": "Non-metal atoms through graphene with no defect", "what_changes": "the atom", "about": "These values are gathered from the members' own records, and the series may have further members that aren't given here. A pair of members is compared in the methods that have both. The methods disagree on it if two put it in opposite orders, each by more than any stated margin, and it's otherwise too close to tell if one is within that margin. Signs are counted likewise. A percentage is null where the mean size is within the margin. Agreement between methods doesn't show that they're right.", "quantities": [{"quantity": "the barrier for one neutral atom to pass through, from where it lands on the upper face (0 where it falls into the opening; a low one can hide a deep trap, as it leaves out the energy to get away), in eV", "methods_and_checks": ["Plane-wave PAW DFT in VASP 6.6.1, on a neutral, free-standing sheet. r²SCAN+rVV10 (in TaS₂ and NbS₂, rev-vdW-DF2) relaxed the minima and paths, which the learned potential PET-MAD-S 1.6 proposed, and the other functionals are single points at its structures. Energies are static, with no zero-point terms. This kind missed its only measured barrier: r²SCAN+rVV10 gives 4.2 eV for H through flat graphene, four times the 1.0 eV that one lab infers for it (Sun et al., arXiv:1912.09220), perhaps of another process. H's binding to graphene is within 3% of a value inferred from its lifetime on graphite, and Si's bond in graphene's vacancy within 4% of its imaged length. Six of seven observed sites or moments are right. The exception is H on h-BN, which is seen on B in a thin film, and here rests unbonded. Nothing is checked for the chalcogenides, or for a barrier at a defect. The search can miss a lower path or minimum. Two random cases that were searched again, harder and from another seed, gave the same within 1 meV, which is too few to say how often. The cell's size is still untested for atoms. The other functionals are at the main one's lattice constant, so part of their spread is strain. In graphene and h-BN, RPBE gains about 0.8 eV for each Å by which the sheet's bonds lengthen in all, which can be most of a low barrier, and rev-vdW-DF2 a third of that. "], "members": [{"member": "H", "note": "In r²SCAN+rVV10 the top lies 3.4 eV over the free atom, so a landed atom leaves the sheet more easily than it passes, unless leaving has as high a barrier, which wasn't calculated.", "r²SCAN+rVV10": 4.22, "HSE06+D3(BJ)": 4.3, "rev-vdW-DF2": 4.13, "RPBE+D3(0)": 4.21}, {"member": "C", "note": "In r²SCAN+rVV10 the top lies 1.8 eV over the free atom, so a landed atom leaves the sheet more easily than it passes, unless leaving has as high a barrier, which wasn't calculated. The guest is one of the sheet's own elements, so it can fill an empty site, or change places with one of the sheet's atoms. Only its own passage was searched, and such an exchange may be far easier, so no rate is given. On this very path the guest pushes a like atom out of the lower face, and the highest point that was calculated before that lies only 0.6 eV over the landing, in r²SCAN+rVV10 on the quicker settings. So the element probably gets through far more easily than the barrier suggests, which is only that for the same atom to come out.", "r²SCAN+rVV10": 2.76, "HSE06+D3(BJ)": 2.98, "rev-vdW-DF2": 2.59, "RPBE+D3(0)": 2.64}, {"member": "N", "note": "In r²SCAN+rVV10 the top lies 4.0 eV over the free atom, so a landed atom leaves the sheet more easily than it passes, unless leaving has as high a barrier, which wasn't calculated.", "r²SCAN+rVV10": 4.47, "HSE06+D3(BJ)": 4.56, "rev-vdW-DF2": 4.09, "RPBE+D3(0)": 4.21}, {"member": "O", "note": "In r²SCAN+rVV10 the top lies 3.5 eV over the free atom, so a landed atom leaves the sheet more easily than it passes, unless leaving has as high a barrier, which wasn't calculated.", "r²SCAN+rVV10": 5.25, "HSE06+D3(BJ)": 5.25, "rev-vdW-DF2": 5.11, "RPBE+D3(0)": 5.23}, {"member": "F", "note": "In r²SCAN+rVV10 the top lies 7.8 eV over the free atom, so a landed atom leaves the sheet more easily than it passes, unless leaving has as high a barrier, which wasn't calculated.", "r²SCAN+rVV10": 9.28, "HSE06+D3(BJ)": 9.41, "rev-vdW-DF2": 9.09, "RPBE+D3(0)": 9.13}, {"member": "Si", "note": "In r²SCAN+rVV10 the top lies 6.0 eV over the free atom, so a landed atom leaves the sheet more easily than it passes, unless leaving has as high a barrier, which wasn't calculated. In r²SCAN+rVV10 the cell's moment is 2 μB at the upper landing and 0 at the top, so the barrier assumes that the spin changes freely on the way.", "r²SCAN+rVV10": 6.59, "HSE06+D3(BJ)": 6.99, "rev-vdW-DF2": 6.33, "RPBE+D3(0)": 6.04}, {"member": "S", "note": "In r²SCAN+rVV10 the top lies 9.0 eV over the free atom, so a landed atom leaves the sheet more easily than it passes, unless leaving has as high a barrier, which wasn't calculated.", "r²SCAN+rVV10": 9.58, "HSE06+D3(BJ)": 9.85, "rev-vdW-DF2": 9.2, "RPBE+D3(0)": 8.9}, {"member": "Cl", "note": "In r²SCAN+rVV10 the top lies 12.8 eV over the free atom, so a landed atom leaves the sheet more easily than it passes, unless leaving has as high a barrier, which wasn't calculated.", "r²SCAN+rVV10": 13.69, "HSE06+D3(BJ)": 14.04, "rev-vdW-DF2": 13.03, "RPBE+D3(0)": 12.85}, {"member": "Se", "note": "In r²SCAN+rVV10 the top lies 11.3 eV over the free atom, so a landed atom leaves the sheet more easily than it passes, unless leaving has as high a barrier, which wasn't calculated. In r²SCAN+rVV10 the cell's moment is 2 μB at the upper landing and 0 at the top, so the barrier assumes that the spin changes freely on the way.", "r²SCAN+rVV10": 11.52, "HSE06+D3(BJ)": 11.89, "rev-vdW-DF2": 10.92, "RPBE+D3(0)": 10.88}, {"member": "Br", "note": "In r²SCAN+rVV10 the top lies 14.2 eV over the free atom, so a landed atom leaves the sheet more easily than it passes, unless leaving has as high a barrier, which wasn't calculated. The finer k-mesh moved r²SCAN+rVV10's binding energy by 0.12 eV (17%), so it probably depends on the cell's size too.", "r²SCAN+rVV10": 14.97, "HSE06+D3(BJ)": 15.41, "rev-vdW-DF2": 14.06, "RPBE+D3(0)": 13.82}], "agreement": {"margin": 0.1, "all methods": {"on_each_member's_sign": {"agree": 10, "disagree": 0}, "on_each_pair's_order": {"agree": 43, "disagree": 1, "too_close_to_tell": 1}}, "HSE06+D3(BJ) against r²SCAN+rVV10": {"on_each_member's_sign": {"agree": 10, "disagree": 0}, "on_each_pair's_order": {"agree": 45, "disagree": 0}, "mean_difference": 0.235, "mean_absolute_difference_as_percent_of_the_mean_size": 2.9, "mean_absolute_difference_in_changes_between_members_as_percent_of_their_mean_size": 3.7}, "rev-vdW-DF2 against r²SCAN+rVV10": {"on_each_member's_sign": {"agree": 10, "disagree": 0}, "on_each_pair's_order": {"agree": 44, "disagree": 0, "too_close_to_tell": 1}, "mean_difference": -0.378, "mean_absolute_difference_as_percent_of_the_mean_size": 4.6, "mean_absolute_difference_in_changes_between_members_as_percent_of_their_mean_size": 6.1}, "RPBE+D3(0) against r²SCAN+rVV10": {"on_each_member's_sign": {"agree": 10, "disagree": 0}, "on_each_pair's_order": {"agree": 43, "disagree": 1, "too_close_to_tell": 1}, "mean_difference": -0.442, "mean_absolute_difference_as_percent_of_the_mean_size": 5.4, "mean_absolute_difference_in_changes_between_members_as_percent_of_their_mean_size": 9.1}}}, {"quantity": "the atom's binding energy in the deepest minimum that was found at the opening with the sheet's atoms in their places, from the free atom (positive where it binds), in eV", "methods_and_checks": ["Plane-wave PAW DFT in VASP 6.6.1, on a neutral, free-standing sheet. r²SCAN+rVV10 (in TaS₂ and NbS₂, rev-vdW-DF2) relaxed the minima and paths, which the learned potential PET-MAD-S 1.6 proposed, and the other functionals are single points at its structures. Energies are static, with no zero-point terms. This kind missed its only measured barrier: r²SCAN+rVV10 gives 4.2 eV for H through flat graphene, four times the 1.0 eV that one lab infers for it (Sun et al., arXiv:1912.09220), perhaps of another process. H's binding to graphene is within 3% of a value inferred from its lifetime on graphite, and Si's bond in graphene's vacancy within 4% of its imaged length. Six of seven observed sites or moments are right. The exception is H on h-BN, which is seen on B in a thin film, and here rests unbonded. Nothing is checked for the chalcogenides, or for a barrier at a defect. The search can miss a lower path or minimum. Two random cases that were searched again, harder and from another seed, gave the same within 1 meV, which is too few to say how often. The cell's size is still untested for atoms. The other functionals are at the main one's lattice constant, so part of their spread is strain. In graphene and h-BN, RPBE gains about 0.8 eV for each Å by which the sheet's bonds lengthen in all, which can be most of a low barrier, and rev-vdW-DF2 a third of that. "], "members": [{"member": "H", "r²SCAN+rVV10": 0.85, "HSE06+D3(BJ)": 0.77, "rev-vdW-DF2": 0.95, "RPBE+D3(0)": 0.83}, {"member": "C", "r²SCAN+rVV10": 1.0, "HSE06+D3(BJ)": 0.97, "rev-vdW-DF2": 1.34, "RPBE+D3(0)": 1.13}, {"member": "N", "r²SCAN+rVV10": 0.45, "HSE06+D3(BJ)": 0.41, "rev-vdW-DF2": 0.79, "RPBE+D3(0)": 0.65}, {"member": "O", "r²SCAN+rVV10": 1.79, "HSE06+D3(BJ)": 1.6, "rev-vdW-DF2": 2.18, "RPBE+D3(0)": 1.82}, {"member": "F", "r²SCAN+rVV10": 1.51, "HSE06+D3(BJ)": 1.24, "rev-vdW-DF2": 1.89, "RPBE+D3(0)": 1.53}, {"member": "Si", "r²SCAN+rVV10": 0.57, "HSE06+D3(BJ)": 0.54, "rev-vdW-DF2": 0.68, "RPBE+D3(0)": 0.43}, {"member": "S", "r²SCAN+rVV10": 0.57, "HSE06+D3(BJ)": 0.53, "rev-vdW-DF2": 0.84, "RPBE+D3(0)": 0.61}, {"member": "Cl", "r²SCAN+rVV10": 0.89, "HSE06+D3(BJ)": 0.68, "rev-vdW-DF2": 1.07, "RPBE+D3(0)": 0.99}, {"member": "Se", "r²SCAN+rVV10": 0.2, "HSE06+D3(BJ)": 0.22, "rev-vdW-DF2": 0.25, "RPBE+D3(0)": 0.22}, {"member": "Br", "note": "The finer k-mesh moved r²SCAN+rVV10's binding energy by 0.12 eV (17%), so it probably depends on the cell's size too.", "r²SCAN+rVV10": 0.74, "HSE06+D3(BJ)": 0.58, "rev-vdW-DF2": 0.86, "RPBE+D3(0)": 0.8}], "agreement": {"margin": 0.1, "all methods": {"on_each_member's_sign": {"agree": 10, "disagree": 0}, "on_each_pair's_order": {"agree": 36, "disagree": 1, "too_close_to_tell": 8}}, "HSE06+D3(BJ) against r²SCAN+rVV10": {"on_each_member's_sign": {"agree": 10, "disagree": 0}, "on_each_pair's_order": {"agree": 40, "disagree": 0, "too_close_to_tell": 5}, "mean_difference": -0.103, "mean_absolute_difference_as_percent_of_the_mean_size": 12.5, "mean_absolute_difference_in_changes_between_members_as_percent_of_their_mean_size": 20.3}, "rev-vdW-DF2 against r²SCAN+rVV10": {"on_each_member's_sign": {"agree": 10, "disagree": 0}, "on_each_pair's_order": {"agree": 38, "disagree": 1, "too_close_to_tell": 6}, "mean_difference": 0.228, "mean_absolute_difference_as_percent_of_the_mean_size": 26.6, "mean_absolute_difference_in_changes_between_members_as_percent_of_their_mean_size": 27.7}, "RPBE+D3(0) against r²SCAN+rVV10": {"on_each_member's_sign": {"agree": 10, "disagree": 0}, "on_each_pair's_order": {"agree": 40, "disagree": 1, "too_close_to_tell": 4}, "mean_difference": 0.044, "mean_absolute_difference_as_percent_of_the_mean_size": 8.9, "mean_absolute_difference_in_changes_between_members_as_percent_of_their_mean_size": 18.6}}}]}